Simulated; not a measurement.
{"formula": "Na2MoO3(SeO3)", "space_group": "P2_13", "property": "band gap", "method": {"name": "HSE06, without phonons or spin–orbit coupling, but for the values that name the coupling", "program": "dft"}, "notes": ["HSE06's band edges were sought on its k-mesh, at points where the ground state's bands lie at or near their edges, and where its own levels pointed to a narrower gap. So a place that symmetry doesn't fix is usually taken from those bands, and is only rough.", "Coordinates of k are in the reciprocal axes of the conventional cell."], "values": {"band_gap_eV": 5.09, "gap_type": "indirect, but nearly direct", "valence_top_at": "X", "conduction_bottom_at": "Γ", "least_direct_gap_eV": 5.11, "least_direct_gap_at": "near k = (0.2, 0.2, 0)", "band_gap_with_spin_orbit_eV": 5.07}, "structure": {"cell": {"a": 8.339}, "sites": [["Na", "4a", 0.2523, 0.2523, 0.2523], ["Na", "4a", 0.467, 0.467, 0.467], ["Mo", "4a", 0.008, 0.008, 0.008], ["Se", "4a", 0.6732, 0.6732, 0.6732], ["O", "12b", 0.0046, 0.2558, 0.0999], ["O", "12b", 0.0136, 0.5778, 0.6893]], "relaxed_in": "r²SCAN", "starting_structure": "a measured one from the Crystallography Open Database"}, "ground_state": {"method": "r²SCAN", "program": "dft", "energy_above_hull_meV_per_atom": 0, "band_gap_eV": 4.04, "magnetic_order": "none"}, "notes_on_the_results": {"notes": ["The gap with spin–orbit coupling is HSE06's, less the 0.02 eV that the coupling takes from the gap in r²SCAN on this structure."], "on_the_method": {"known_error": "In our tests on 35 oxides of early transition metals to which it gave over 4 eV, HSE06's gap was always wider than the measured one, mostly an edge of absorption, by 1.0 eV on average."}}, "run_times": {"this_property": ["HSE06 single point with band energies (40 atoms, 3×3×3 k-mesh, bands at 4 k-points): 44 s on 32 vCPUs (AMD EPYC).", "r²SCAN+SOC single point with band energies (40 atoms, 3×3×3 k-mesh, with a search for the band edges over many further k-points): 2.3 min on 16 vCPUs (AMD EPYC).", "Together these used 61 vCPU-minutes.", "Of these, the runs added for a study of the band edges with spin–orbit coupling (methods run: r²SCAN+SOC) used 37 vCPU-minutes.", "A calculation may also rest on runs that weren't added for it."]}}